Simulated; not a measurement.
{"formula": "RbKPbS2", "space_group": "C2/m", "property": "relaxed structure and formation energy", "method": {"name": "r²SCAN+rVV10", "program": "dft"}, "notes": ["The values with spin–orbit coupling rest on a further run, with no atom moved. All the others leave it out. In our tests on four compounds of Pb, formation energies lay 0.12 eV per atom below measured enthalpies on average without the coupling, and 0.03 below with it.", "The hull is built from a list of measured and predicted phases of these elements, in the same method. Most of those were relaxed by a learned potential and then loosely by DFT, which in a few left the potential's cell as it was.", "Without spin–orbit coupling, which lowers free atoms of Tl, Pb, Bi and Po, the cohesive energy is too high.", "A label such as S1 counts that element's sites, in the structure's order.", "The formation energy is relative to bcc Rb, bcc K, fcc Pb and orthorhombic S₈.", "Our list of phases has no other structure of this formula, so none was compared."], "caution": "Some of these results are doubtful; see the notes after them.", "values": {"formation_energy_eV_per_atom": -0.986, "energy_above_hull_meV_per_atom": 92, "cohesive_energy_eV_per_atom": 3.19, "band_gap_eV": 1.24, "gap_is_direct": false, "least_direct_gap_eV": 1.52, "density_g_per_cm3": 3.49, "volume_Å3_per_atom": 37.62, "magnetic_order": "none", "formation_energy_with_spin_orbit_eV_per_atom": -0.959, "band_gap_with_spin_orbit_eV": 1.19, "least_direct_gap_with_spin_orbit_eV": 1.47, "dimensions_of_bonding": 3, "is_polar": false, "nearest_neighbours_Å": {"Pb–S": 2.57, "K–S": 3.04, "Rb–S": 3.22}, "neighbours": {"Rb": "4 S (2 at 3.22, 1 at 3.27 and 1 at 3.32 Å) [RbS₄, all to one side, with angles of 79, 86, 96 and 136°]", "K": "4 S (1 at 3.04, 2 at 3.16 and 1 at 3.45 Å) [KS₄, with angles of 88, 100, 111 and 126°]", "Pb": "3 S (1 at 2.57 and 2 at 2.73 Å) [PbS₃ trigonal pyramid]", "S1": "2 Pb at 2.73 Å (107° apart), 2 Rb at 3.27 and 3.32 Å and 1 K at 3.45 Å", "S2": "1 Pb at 2.57 Å, 3 K (1 at 3.04 and 2 at 3.16 Å) and 2 Rb at 3.22 Å"}, "shortest_distances_of_other_pairs_Å": {"K–Pb": 3.62, "Pb–Pb": 3.64}, "lowest_mixture_of_other_formulas": [{"formula": "K2Pb2S3", "space_group": "Fdd2", "share_of_atoms": 0.467, "formation_energy_eV_per_atom": -0.993, "structure_is_from": "our own calculations"}, {"formula": "Rb4PbS3", "space_group": "Pbca", "share_of_atoms": 0.4, "formation_energy_eV_per_atom": -1.15, "structure_is_by_analogy": true}, {"formula": "K4PbS3", "space_group": "Pbca", "share_of_atoms": 0.133, "formation_energy_eV_per_atom": -1.161, "structure_is_by_analogy": true}], "energy_above_that_mixture_meV_per_atom": 92}, "structure": {"cell": {"a": 16.202, "b": 4.396, "c": 10.823, "beta": 102.56}, "sites": [["Rb", "4i", 0.1258, 0, 0.1271], ["K", "4i", 0.1647, 0, 0.564], ["Pb", "4i", 0.4827, 0, 0.3282], ["S", "4i", 0.0684, 0, 0.8185], ["S", "4i", 0.3561, 0, 0.6508]], "relaxed_in": "r²SCAN+rVV10", "before_relaxation": {"source": "a calculated one from the Alexandria database", "space_group": "C2/m", "cell": {"a": 17.008, "b": 4.578, "c": 10.66, "beta": 102.42}, "sites": [["Rb", "4i", 0.1199, 0, 0.1271], ["K", "4i", 0.1679, 0, 0.5674], ["Pb", "4i", 0.4886, 0, 0.3306], ["S", "4i", 0.0641, 0, 0.8107], ["S", "4i", 0.3554, 0, 0.6499]]}}, "notes_on_the_results": {"notes": ["DFT reaches this structure both by itself and after a learned potential has taken the relaxation's first steps. No distortion of lower symmetry was looked for, except any that an order of spins or orbitals brings, so the crystal may be unstable against one.", "Through its 3 S, Pb shares corners with 2 Pb (Pb–S–Pb 107°). That count leaves out Rb and K.", "No moments survive from a start with parallel spins.", "The band gap is indirect, from a point near k = (1, 0.2, 0) to the zone-boundary point k = (1, 0, −0.5). The least direct gap lies at a point near k = (1, 0, −0.22). Here k is in the reciprocal axes of the conventional cell.", "Spin–orbit coupling narrows the gap in r²SCAN+rVV10 little, if at all. In our tests on such compounds of Pb, Bi or Po, that gap was typically 20 to 30% narrower than HSE06's, which may itself be too wide."], "on_the_method": {"known_error": "On compounds with a large volume per atom in our tests, it missed measured formation enthalpies by 0.06 eV per atom and volumes by 1.7% on average. Its competing phases and elements may have used any of our builds. Put on one zero, their energies agreed within 0.13 meV per atom in nine of ten, but about one magnetic run in fifty ended in another state."}}, "run_times": {"relaxation_and_ground_state": ["The learned potential PET-MAD, first guess at the structure, which DFT may not use (10 atoms): 12 s on 4 vCPUs (AMD EPYC).", "r²SCAN+rVV10 single point, 3 runs (10 atoms): from 10 s (25 k-points) to 28 s (30 k-points, spin-polarised) on 4 vCPUs (Intel Xeon), summing to 59 s.", "r²SCAN+rVV10 relaxation, 3 runs (10 atoms): from 10 s (25 k-points, 8 steps) to 11 s (30 k-points, 10 steps) on 16 vCPUs (Intel Xeon), summing to 31 s.", "r²SCAN+rVV10 single point with band energies, 2 runs (10 atoms, 36 k-points): 8 s (bands at 39 k-points) and 9 s (bands at 64 k-points) on 16 vCPUs (Intel Xeon).", "r²SCAN+rVV10+SOC single point with band energies (10 atoms, 25 k-points, bands at 12 k-points): 16 s on 16 vCPUs (Intel Xeon).", "Together these used 22 vCPU-minutes."]}}